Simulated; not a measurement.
{"material": "amorphous SiO₂/largely crystalline HfO₂ with an oxide layer of 75% Ho and 25% Ge", "family": "dipole layers between amorphous silica and largely crystalline hafnia", "design": {"dopant": "Ho", "codopant": "Ge", "share": 25}, "added_cations_1e14_per_cm2": {"Ge": 1.81, "Ho": 5.44}, "method": "Learned potentials made this structure. NEP89 quenched the two films, and PET-MAD relaxed them, and then, with every mass set to 25 u, melted the middle of the stack at 5000 K, held it at 3200 K for 4.5 ps, cooled it to 1400 K in 9 ps and then to 100 K, and relaxed it. r²SCAN in our DFT code at 500 eV (PAW, Γ point, dipole correction) then relaxed it for up to 12 steps, towards 0.12 eV/Å. Atoms tagged 0 stayed where the potentials put them, and those tagged 2 moved as one body. The undoped stacks' and crystalline oxides' values were calculated beforehand in our DFT code, with the same PAW files. A threshold shift is the vacuum step of a blank, which is the same stack with a layer of HfO₂, less this stack's. The learned potential is poor for open 4f shells, so it melted Y in place of Ho, and only the DFT relaxation tells the two apart. There Ho is trivalent, with its 4f electrons held in the core, so their levels are left out of the gap.", "check_against_measurements": "This method missed its check: for six elements, differences between mean shifts were 0.32 V off, where 0.25 was allowed and predicting no change gives 0.44. That supports a large change's direction, and not its size. The other quantities are unchecked. No measured shift was compared for Ge. No measured shift was compared for Ho.", "limits": "There is no silicon channel, gate metal or fixed charge, and the layer was put at the interface by hand. The potentials have no explicit long-range electrostatics. PET-MAD's energies favour large dipoles more than r²SCAN's do, so it probably exaggerates differences between layers. The slab's free faces can set its gap. The melt's height is fixed by an assumed volume for each oxide, which the added thickness mostly repeats.", "note": "This is one small glass. Its step scatters from glass to glass by 0.6 to 1.2 V, depending on the layer, so only the mean of many is a prediction. A state's shares are as our DFT code divides it among the atoms, and another division would give other shares.", "caution": "Some of these results are doubtful; see the notes after them.", "zero_of_the_shifts": "The blank only adds HfO₂ to HfO₂, which should shift nothing, yet its vacuum step lies 0.26 ± 0.05 V from that of the stack with no layer, for an unknown cause. So the zero of these shifts is unsure by about that much, and those from the blank were mostly more negative than the measured ones.", "threshold_shift_of_all_cells_V": {"mean": -0.332, "standard_error": 0.077, "cells": 127, "mean_from_the_stack_with_no_layer": -0.067}, "r2SCAN": {"vacuum_step_hafnia_less_silica_eV": -2.654, "slab_gap_eV": 2.636, "highest_filled_state_shares": {"O": 0.95, "Si": 0.01, "Hf": 0.0, "Ho": 0.04, "Ge": 0.0}, "lowest_empty_state_shares": {"O": 0.4, "Si": 0.0, "Hf": 0.6, "Ho": 0.0, "Ge": 0.0}, "threshold_shift_V": 1.271, "largest_force_left_eV_per_angstrom": 0.07, "dopants": {"Ge": {"effective_coordination_number": 4.61, "oxygen_bond_angstrom": 1.829, "share_of_its_oxygens_on_Si": 0.2, "share_of_its_oxygens_on_Hf": 0.7}, "Ho": {"effective_coordination_number": 4.72, "oxygen_bond_angstrom": 2.228, "share_of_its_oxygens_on_Si": 0.52, "share_of_its_oxygens_on_Hf": 0.52}}, "Si_O_Si_bridges": 41, "oxygens_on_one_Si": 14, "O_O_bonds": 0}, "structure_from_the_learned_potentials": {"cell_angstrom": [10.5, 10.5, 29.0], "elements": "O O O O O O O O Si O Si O O O Si O Si O O Si O Si O O Si Si Si O O O Si O O O Si O Si O O O Si O O O O O O O O Si Si Si Si O Si O O O O Si O O Si O Si O Si O O O Si Si Hf O O Hf Hf O O O O Hf O O O O O Hf O Hf O O O O Hf O O Hf O Hf O Hf O O O O O O Hf O O O O Hf Hf Hf O Hf O O Hf O O O Hf O Hf O O O Hf Hf O O Hf O Hf O O O Hf O Hf O O O O Ho O O Ho Ho O Ho O O Ge O Ho O O Ho O Ge O", "tags": "001010101101101100101000000111100101010101101000101000101111001110101011212122221212212111121121211212122211222212112122112122122122112111121211111111111111111111111", "positions_angstrom": [[5.346, 7.885, 5.438], [6.791, 5.822, 5.839], [6.126, 0.386, 10.01], [0.037, 2.566, 6.654], [8.988, 5.564, 12.523], [3.437, 4.273, 8.073], [9.234, 2.756, 14.165], [1.665, 0.792, 5.686], [6.446, 7.686, 11.451], [8.483, 1.581, 10.324], [1.586, 2.216, 6.448], [7.578, 4.804, 10.14], [2.553, 8.597, 12.372], [2.336, 8.826, 7.184], [7.693, 0.474, 9.497], [1.886, 3.435, 9.985], [7.77, 0.373, 6.287], [4.191, 5.452, 5.814], [7.416, 3.544, 12.447], [1.474, 7.513, 7.661], [5.255, 1.601, 12.134], [8.383, 5.905, 6.108], [7.542, 0.557, 7.882], [5.347, 9.317, 7.634], [9.937, 8.491, 5.898], [5.214, 8.133, 8.749], [2.143, 9.734, 5.823], [3.0, 4.03, 12.397], [6.479, 6.156, 11.963], [3.9, 8.262, 9.746], [5.346, 1.339, 13.722], [5.153, 6.782, 7.834], [8.458, 3.424, 7.973], [4.345, 2.309, 14.527], [2.932, 2.97, 8.888], [3.679, 10.496, 10.952], [5.375, 6.476, 6.236], [7.767, 8.468, 11.998], [8.534, 5.994, 7.733], [5.064, 8.366, 12.089], [9.028, 3.075, 6.475], [6.906, 1.669, 14.163], [10.023, 5.112, 9.46], [8.937, 9.77, 5.988], [1.229, 5.627, 11.33], [9.098, 7.178, 5.361], [3.725, 9.862, 5.382], [1.899, 6.135, 6.881], [8.525, 9.581, 9.767], [8.52, 4.809, 8.843], [5.324, 3.085, 17.79], [2.922, 4.879, 6.642], [5.168, 9.394, 6.006], [10.449, 7.977, 7.352], [9.102, 8.834, 11.074], [0.84, 8.941, 5.119], [6.395, 7.876, 9.835], [0.509, 3.147, 12.101], [9.872, 7.483, 10.691], [1.689, 4.054, 11.499], [6.382, 10.398, 5.573], [2.355, 1.893, 7.834], [3.68, 8.908, 11.241], [4.2, 2.24, 9.66], [7.631, 3.129, 14.022], [8.192, 1.866, 5.778], [4.826, 1.12, 10.648], [2.261, 3.598, 5.85], [1.442, 7.094, 9.21], [8.988, 4.465, 5.623], [0.363, 6.31, 10.166], [7.687, 5.039, 11.775], [3.9, 2.465, 23.456], [5.689, 7.904, 16.2], [2.611, 4.218, 23.826], [2.781, 6.135, 19.63], [1.234, 4.217, 22.356], [0.112, 9.467, 22.06], [7.892, 5.96, 21.865], [7.886, 9.462, 21.865], [6.524, 9.635, 18.189], [3.896, 9.465, 23.457], [4.422, 3.415, 19.126], [5.365, 5.966, 22.058], [5.05, 7.715, 23.877], [7.107, 4.226, 20.257], [2.638, 9.465, 21.873], [2.819, 2.462, 19.801], [7.254, 4.316, 14.978], [0.372, 4.24, 18.078], [10.092, 1.092, 16.622], [7.856, 7.714, 23.818], [6.571, 0.72, 20.108], [1.411, 7.684, 20.199], [1.233, 7.718, 22.358], [6.59, 7.74, 20.114], [2.605, 0.715, 23.828], [2.672, 9.469, 19.72], [1.066, 9.479, 18.387], [3.902, 5.965, 23.454], [9.45, 5.663, 18.601], [6.485, 4.217, 22.351], [1.65, 2.394, 18.151], [10.297, 7.718, 23.881], [5.052, 4.216, 23.879], [2.608, 7.718, 23.829], [1.831, 2.446, 15.269], [1.762, 4.265, 20.089], [9.145, 9.465, 23.449], [2.642, 5.969, 21.873], [0.114, 2.468, 22.06], [5.361, 9.468, 22.061], [3.958, 0.675, 19.921], [9.147, 2.466, 23.45], [5.245, 7.719, 18.292], [0.818, 9.36, 13.678], [5.048, 0.717, 23.881], [0.189, 0.902, 18.487], [7.855, 0.718, 23.814], [10.295, 0.716, 23.878], [6.178, 5.755, 15.926], [8.98, 8.724, 17.834], [7.858, 4.219, 23.827], [3.908, 7.863, 19.981], [6.478, 0.717, 22.349], [7.889, 2.474, 21.866], [7.967, 9.346, 19.658], [0.117, 5.968, 22.065], [10.299, 4.215, 23.88], [1.467, 0.774, 20.229], [1.232, 0.717, 22.356], [9.146, 5.964, 23.452], [6.672, 6.208, 18.029], [9.97, 8.289, 14.606], [6.481, 7.717, 22.348], [0.245, 0.716, 14.048], [10.496, 7.603, 18.662], [4.67, 6.054, 14.632], [10.325, 3.866, 16.254], [2.64, 2.463, 21.874], [7.798, 6.032, 19.68], [5.362, 2.468, 22.06], [7.91, 2.395, 19.726], [9.73, 2.878, 19.055], [10.088, 9.8, 11.944], [2.394, 9.431, 14.978], [4.95, 10.359, 14.323], [9.876, 5.784, 14.477], [9.08, 0.524, 19.626], [5.078, 4.119, 16.623], [3.095, 4.373, 14.459], [3.268, 0.84, 15.712], [1.354, 6.104, 18.142], [9.648, 1.638, 12.117], [9.163, 7.719, 20.138], [3.993, 9.544, 18.053], [0.085, 2.19, 15.307], [1.455, 5.721, 14.61], [4.146, 8.19, 14.332], [8.053, 6.649, 15.62], [4.006, 6.207, 18.112], [8.072, 8.656, 15.849], [4.788, 1.505, 17.433], [5.241, 0.294, 18.713], [6.87, 2.714, 18.099]]}, "structure_after_r2SCAN": {"cell_angstrom": [10.5, 10.5, 29.0], "elements": "O O O O O O O O Si O Si O O O Si O Si O O Si O Si O O Si Si Si O O O Si O O O Si O Si O O O Si O O O O O O O O Si Si Si Si O Si O O O O Si O O Si O Si O Si O O O Si Si Hf O O Hf Hf O O O O Hf O O O O O Hf O Hf O O O O Hf O O Hf O Hf O Hf O O O O O O Hf O O O O Hf Hf Hf O Hf O O Hf O O O Hf O Hf O O O Hf Hf O O Hf O Hf O O O Hf O Hf O O O O Ho O O Ho Ho O Ho O O Ge O Ho O O Ho O Ge O", "tags": "001010101101101100101000000111100101010101101000101000101111001110101011212122221212212111121121211212122211222212112122112122122122112111121211111111111111111111111", "positions_angstrom": [[5.346, 7.885, 5.438], [6.791, 5.822, 5.839], [6.121, 0.366, 9.98], [0.037, 2.566, 6.654], [8.945, 5.476, 12.41], [3.437, 4.273, 8.073], [9.074, 2.657, 13.82], [1.665, 0.792, 5.686], [6.407, 7.775, 11.432], [8.476, 1.592, 10.308], [1.586, 2.216, 6.448], [7.517, 4.831, 10.09], [2.469, 8.676, 12.22], [2.336, 8.826, 7.184], [7.68, 0.486, 9.478], [1.854, 3.399, 9.985], [7.77, 0.373, 6.287], [4.191, 5.452, 5.814], [7.103, 3.66, 12.409], [1.474, 7.513, 7.661], [5.208, 1.626, 12.026], [8.383, 5.905, 6.108], [7.542, 0.557, 7.882], [5.347, 9.317, 7.634], [9.937, 8.491, 5.898], [5.214, 8.133, 8.749], [2.143, 9.734, 5.823], [3.144, 4.191, 12.234], [6.463, 6.258, 11.935], [3.873, 8.238, 9.692], [5.198, 1.376, 13.605], [5.153, 6.782, 7.834], [8.458, 3.424, 7.973], [4.166, 2.367, 14.323], [2.932, 2.97, 8.888], [3.633, 10.535, 10.803], [5.375, 6.476, 6.236], [7.725, 8.579, 11.999], [8.534, 5.994, 7.733], [5.007, 8.454, 12.019], [9.028, 3.075, 6.475], [6.742, 1.66, 14.102], [10.01, 5.103, 9.474], [8.937, 9.77, 5.988], [1.206, 5.668, 11.311], [9.098, 7.178, 5.361], [3.725, 9.862, 5.382], [1.899, 6.135, 6.881], [8.498, 9.579, 9.705], [8.52, 4.809, 8.843], [4.91, 3.388, 17.362], [2.922, 4.879, 6.642], [5.168, 9.394, 6.006], [10.449, 7.977, 7.352], [9.062, 8.865, 11.019], [0.84, 8.941, 5.119], [6.402, 7.925, 9.824], [0.652, 3.246, 12.233], [9.805, 7.481, 10.706], [1.762, 4.126, 11.466], [6.382, 10.398, 5.573], [2.355, 1.893, 7.834], [3.636, 8.961, 11.129], [4.236, 2.28, 9.595], [7.477, 3.11, 13.896], [8.192, 1.866, 5.778], [4.818, 1.133, 10.555], [2.261, 3.598, 5.85], [1.405, 7.122, 9.218], [8.988, 4.465, 5.623], [0.323, 6.33, 10.154], [7.575, 5.063, 11.716], [3.487, 2.819, 22.982], [5.522, 8.087, 15.81], [2.198, 4.572, 23.352], [2.378, 6.486, 19.143], [0.821, 4.571, 21.882], [-0.301, 9.821, 21.585], [7.479, 6.314, 21.391], [7.473, 9.816, 21.39], [6.068, 9.931, 17.795], [3.483, 9.819, 22.982], [4.027, 3.759, 18.7], [4.952, 6.32, 21.584], [4.637, 8.069, 23.403], [6.715, 4.567, 19.812], [2.225, 9.819, 21.399], [2.43, 2.793, 19.351], [7.148, 4.214, 14.983], [0.02, 4.567, 17.643], [9.821, 1.412, 16.201], [7.443, 8.068, 23.343], [6.149, 1.085, 19.653], [1.007, 8.026, 19.722], [0.82, 8.072, 21.883], [6.21, 8.042, 19.645], [2.192, 1.069, 23.353], [2.261, 9.789, 19.235], [0.637, 9.82, 17.936], [3.489, 6.319, 22.98], [9.083, 5.986, 18.156], [6.072, 4.571, 21.877], [1.243, 2.745, 17.754], [9.884, 8.072, 23.407], [4.639, 4.57, 23.404], [2.195, 8.072, 23.355], [1.726, 2.72, 15.082], [1.352, 4.616, 19.624], [8.732, 9.819, 22.974], [2.229, 6.323, 21.398], [-0.299, 2.821, 21.586], [4.948, 9.821, 21.587], [3.54, 0.989, 19.514], [8.734, 2.82, 22.975], [4.912, 7.982, 17.815], [0.808, 9.393, 13.507], [4.635, 1.07, 23.406], [-0.214, 1.256, 18.074], [7.442, 1.072, 23.339], [9.882, 1.07, 23.403], [6.098, 5.851, 15.551], [8.527, 9.007, 17.327], [7.445, 4.572, 23.352], [3.516, 8.206, 19.493], [6.065, 1.071, 21.874], [7.476, 2.828, 21.391], [7.568, 9.673, 19.17], [-0.296, 6.322, 21.59], [9.886, 4.569, 23.405], [1.06, 1.112, 19.778], [0.818, 1.071, 21.881], [8.733, 6.318, 22.977], [6.296, 6.418, 17.626], [9.862, 8.392, 14.391], [6.068, 8.071, 21.873], [0.441, 0.818, 13.825], [10.095, 7.948, 18.16], [4.683, 6.159, 14.227], [10.148, 4.21, 15.76], [2.227, 2.817, 21.4], [7.449, 6.351, 19.236], [4.949, 2.821, 21.586], [7.502, 2.739, 19.254], [9.314, 3.218, 18.57], [10.075, 9.86, 11.811], [2.251, 9.406, 14.87], [4.708, 10.411, 14.147], [9.97, 6.017, 14.2], [8.641, 0.861, 19.144], [4.648, 4.4, 16.183], [3.094, 4.538, 14.294], [2.99, 0.916, 15.402], [0.963, 6.454, 17.658], [9.848, 1.672, 11.916], [8.792, 8.085, 19.662], [3.556, 9.904, 17.565], [0.012, 2.422, 14.925], [1.575, 6.09, 14.32], [3.945, 8.213, 14.131], [7.903, 6.764, 15.171], [3.609, 6.529, 17.64], [7.825, 8.781, 15.28], [4.384, 1.816, 17.064], [4.822, 0.599, 18.314], [6.468, 3.075, 17.651]]}, "notes_on_the_results": {"known_limit": "Where our DFT code holds a lanthanide's 4f shell in the core, it uses pslibrary's PAW files with an added f projector. That projector was set by agreement with VASP, so a repeat in VASP isn't wholly independent. "}, "run_times": ["melt and quench of 2 cells with the learned potential PET-MAD, 64 runs (165 atoms): 2,125 to 6,753 s each on 4 vCPUs (AMD EPYC, Intel Xeon).", "r²SCAN relaxation in our DFT code, 128 runs (165 atoms): 125 to 867 s each on 16 vCPUs (AMD EPYC, Intel Xeon).", "HSE06 single point in our DFT code, 4 runs (165 atoms): 452 to 1,089 s each on 16 vCPUs (AMD EPYC, Intel Xeon)."]}